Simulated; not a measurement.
{"formula": "PtSiSb", "space_group": "Pbca", "property": "Seebeck coefficient against doping and temperature", "of": {"carriers": "holes"}, "method": {"name": "Boltzmann equation at a constant relaxation time, on r²SCAN's bands with spin–orbit coupling", "program": "The DFT code and BoltzTraP2 26.3.1", "known_error": "In our tests on 18 doped crystals with gaps under 1 eV in r²SCAN, it missed 76 measured coefficients by 24 μV/K in the median, and nine in ten by under 100. Our checks add no k-points between the lines that a note describes, so a value can occasionally be off by several times what they show, above all where many bands cross near an edge, as in a supercell."}, "notes": ["In an intermetallic compound of a transition metal, HSE06 can make the gap far too wide.", "The undoped values hang on the gap, and the coefficient above all on the assumption that electrons and holes have the same relaxation time.", "Each mass is that of one parabolic band with as many holes and the same conductivity or Seebeck coefficient. Those are of the holes alone, and count the undoped crystal's own among them.", "The values without an axis are for grains of all orientations side by side.", "While one sign of carrier conducts, the coefficient depends on how the relaxation time changes with energy, and not on its length. The second set of values has scattering in proportion to the density of states, which in doped crystals missed measurements by more, nearly always falling short, and sometimes had the wrong sign.", "The highest power factor is sought among the dopings of 10¹⁷ to 10²¹ per cm³ that give the coefficient the carriers' own sign, and leave the Fermi level within 0.5 eV of the gap.", "Doping only moves the Fermi level in the static crystal's bands, which is crude at 10²¹ per cm³. Phonon drag and polarons are left out, and whether the crystal can be so doped or so heated isn't calculated."], "caution": "Some of these results are doubtful; see the notes after them.", "values": {"net_doping_per_cm3": [1e+18, 1e+19, 1e+20, 1e+21], "seebeck_coefficient_microvolt_per_K": {"300 K": [455, 312, 153, 45], "600 K": [175, 264, 237, 84], "900 K": [113, 138, 233, 116]}, "seebeck_coefficient_with_scattering_by_density_of_states_microvolt_per_K": {"300 K": [366, 210, 71, 13], "600 K": [61, 147, 145, 33], "900 K": [6, 25, 128, 57]}, "seebeck_coefficient_by_axis_microvolt_per_K": {"a": {"300 K": [454, 347, 176, 39], "600 K": [114, 230, 246, 78], "900 K": [86, 112, 226, 114]}, "b": {"300 K": [449, 297, 141, 43], "600 K": [177, 260, 226, 80], "900 K": [103, 128, 224, 111]}, "c": {"300 K": [null, 296, 141, 56], "600 K": [279, 320, 237, 96], "900 K": [173, 194, 254, 126]}}, "conductivity_over_relaxation_time_1e18_per_ohm_m_s": {"300 K": [0.11, 0.99, 8.9, 61], "600 K": [1.1, 1.4, 7.5, 54], "900 K": [4.0, 4.1, 7.4, 47]}, "conductivity_over_relaxation_time_by_axis_1e18_per_ohm_m_s": {"a": {"300 K": [0.1, 0.88, 9.4, 75], "600 K": [1.4, 1.7, 8.5, 64], "900 K": [5.0, 5.2, 8.7, 55]}, "b": {"300 K": [0.14, 1.2, 9.7, 57], "600 K": [1.2, 1.5, 7.7, 51], "900 K": [4.0, 4.1, 7.3, 44]}, "c": {"300 K": [null, 0.93, 7.7, 50], "600 K": [0.81, 1.1, 6.3, 46], "900 K": [2.9, 3.1, 6.1, 42]}}, "undoped_seebeck_coefficient_microvolt_per_K": {"300 K": 253, "600 K": 161, "900 K": 110}, "undoped_seebeck_coefficient_with_scattering_by_density_of_states_microvolt_per_K": {"300 K": 247, "600 K": 49, "900 K": 4}, "undoped_seebeck_coefficient_by_axis_microvolt_per_K": {"a": {"300 K": 88, "600 K": 97, "900 K": 83}, "b": {"300 K": 297, "600 K": 164, "900 K": 100}, "c": {"300 K": null, "600 K": 270, "900 K": 170}}, "undoped_conductivity_over_relaxation_time_1e18_per_ohm_m_s": {"300 K": 0.046, "600 K": 1.1, "900 K": 4.0}, "undoped_conductivity_over_relaxation_time_by_axis_1e18_per_ohm_m_s": {"a": {"300 K": 0.05, "600 K": 1.4, "900 K": 5.0}, "b": {"300 K": 0.051, "600 K": 1.1, "900 K": 4.0}, "c": {"300 K": null, "600 K": 0.78, "900 K": 2.9}}, "undoped_carriers_of_each_sign_per_cm3": {"300 K": 3.2e+17, "600 K": 9.5e+18, "900 K": 4e+19}, "fermi_level_below_the_valence_band_top_eV": {"300 K": [-0.07, -0.01, 0.06, 0.22], "600 K": [-0.11, -0.09, 0.02, 0.2], "900 K": [-0.13, -0.12, -0.04, 0.18]}, "conductivity_mass_in_electron_masses": {"300 K": [0.28, 0.28, 0.32, 0.46], "600 K": [0.36, 0.36, 0.38, 0.53], "900 K": [0.45, 0.46, 0.47, 0.6]}, "seebeck_mass_in_electron_masses": {"300 K": [1.1, 1.1, 1.4, 1.5], "600 K": [1.4, 1.4, 1.5, 1.5], "900 K": [1.5, 1.5, 1.5, 1.5]}, "highest_power_factor_over_relaxation_time_1e10_W_per_m_K2_s": {"300 K": 22, "600 K": 53, "900 K": 72}, "doping_at_that_power_factor_per_cm3": {"300 K": 2e+20, "600 K": 3e+20, "900 K": 5e+20}, "seebeck_coefficient_at_that_power_factor_microvolt_per_K": {"300 K": 111, "600 K": 154, "900 K": 161}, "gap_of_these_bands_eV": 0.23}, "structure": {"cell": {"a": 6.358, "b": 6.375, "c": 11.552}, "sites": [["Pt", "8c", 0.0114, 0.1188, 0.1064], ["Si", "8c", 0.1449, 0.7344, 0.5739], ["Sb", "8c", 0.1161, 0.0066, 0.3271]], "relaxed_in": "r²SCAN", "starting_structure": "a measured one from the Crystallography Open Database"}, "ground_state": {"method": "r²SCAN", "program": "dft", "energy_above_hull_meV_per_atom": 0, "magnetic_order": "none"}, "notes_on_the_results": {"notes": ["The undoped crystal's own electrons and holes change the coefficient by 10 μV/K or more up to 10¹⁸ per cm³ at 300 K, up to 10¹⁹ at 600 K and up to 10²⁰ at 900 K, and the second set's often at heavier doping and lower temperature too. Those values hang on the gap, and on giving electrons and holes the same relaxation time. HSE06 gives these bands a gap of 0.40 eV.", "The bands have a gap of 0.23 eV, against a gap of 0.21 eV without spin–orbit coupling.", "Within 0.3 eV of their top, the valence bands have maxima at a point near k = (0, 0.22, 0.22) (4 valleys), at a point near k = (0.38, 0.37, 0) (4 valleys, 0.04 eV lower), at a point near k = (0.45, 0, 0) (one valley, 0.18 eV lower) and at the zone-boundary point k = (0.5, 0, 0) (one valley, 0.20 eV lower). Here k is in the reciprocal axes of the conventional cell. Valleys with a barrier of under 15 meV between them count as one. Where two bands cross, the interpolation can make the crossing look like a valley.", "The sums count the calculated bands' states within 1.2 eV of the band edges, with BoltzTraP2's limit on the Fermi function's argument (fd._FD_XMAX) set to 60. For the second set, our script finds the mean squared velocity at each energy in bins of 0.005 meV, on up to eight randomly shifted k-meshes.", "BoltzTraP2 interpolated the bands from 652 k-points that symmetry leaves distinct, and misses further points near the edges by about 3 meV. The crystal's lattice planes lie up to 11.6 Å apart, so each k-point near a band edge was put on a line of 12 across the zone, at right angles to those planes. As a check, the sums were repeated with lines of half as many, and with a Fourier series that is smoother from one line to the next, and on a coarser mesh of the interpolated bands, each time with other random shifts. That changes the given tables of Seebeck coefficients and conductivities by 5% or less, with a coefficient's size taken as at least 86 μV/K and at most 500. Any that it changes by over 5%, or doesn't give, is null, as is an axis's coefficient wherever its conductivity is. So is any mass or power factor that rests on one, or itself changes by over 10%, or whose best doping isn't settled.", "The remaining notes are on the crystal's structure and ground state.", "The ground state's band edges weren't searched for again with spin–orbit coupling, so its gap with that may be too wide.", "Without spin–orbit coupling, a narrow gap in r²SCAN of a compound of Sb, Te, Hg or Tl can be too wide as well as too narrow."]}, "run_times": {"this_property": ["r²SCAN+SOC single point with band energies, 5 runs (24 atoms, 48 k-points): from 35 s (bands at 5 k-points) to 2.5 min (bands at 127 k-points) on 16 vCPUs (AMD EPYC), summing to 9.0 min.", "r²SCAN+SOC single point with band energies, 3 runs (24 atoms, 48 k-points): from 2.2 min to 3.2 min (both of those: bands at 95 k-points) on 16 vCPUs (Intel Xeon), summing to 8.1 min.", "BoltzTraP2, band interpolation and Boltzmann transport, 4 runs (24 atoms, 14 bands): from 16 s to 49 s (both of those: 652 irreducible k-points) on 4 vCPUs (AMD EPYC), summing to 1.9 min.", "BoltzTraP2, band interpolation and search for valleys (24 atoms, 14 bands, 372 irreducible k-points): 7 s on 4 vCPUs (AMD EPYC).", "Together these used 4.7 vCPU-hours."]}}